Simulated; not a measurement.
{"material": "Pd₂B on N-terminated diamond(001)", "family": "contacts to diamond", "design": {"semiconductor": "diamond", "face": "(001)", "contact": "Pd2B", "termination": "N"}, "name": "Pd₂B on N-terminated diamond(001)", "semiconductor": "diamond", "semiconductor_face": "(001)", "contact": "Pd2B", "contact_structure": "relaxed from COD 1511294", "contact_space_group": "Pnnm", "spin": "none, so any magnetic order is left out", "terminating_element": "N", "segregated_element": null, "method": "Periodic cells of alternating semiconductor and contact, each with two interfaces and its own orientation of the contact, which takes the strain. The learned potential PET-MAD chose each cell's endings and arrangement. Our DFT code then relaxed all but the semiconductor's middle in r²SCAN (PAW, 480 eV). A barrier joins r²SCAN's Fermi level to the bulk's HSE06 band edges through the electrostatic potential in that middle, with spin–orbit coupling in the valence edge. It and the interface energy are means of the cell's two interfaces. The interface energy is against the bulk semiconductor and the strained contact, whose strain energy is the learned potential's, at the chemical potentials given, which are in the middle of any range that is left free, and against the pure element for any added atoms. That with no reservoir has each cell at the potentials that favour it least, of those that the two crystals allow. A relaxation has settled once its forces are under 0.12 eV/Å and the next step promises under 0.03 eV, or once they are under 0.35 eV/Å and two steps have gained under 0.03 eV.", "check_against_measurements": {"summary": "This method failed its comparison with measurements on such contacts. Against published hole barriers of 38 contacts on bare or terminated diamond, it was 0.62 eV off (root mean square), and 0.31 eV too high on average. The difference between two contacts or terminations was 0.66 eV off, which ties with the 0.67 eV of predicting none. Compounds and interface energies are unchecked. That comparison came before terminated faces were made to keep their order, and a rerun of most of those cases was no better. The calculated gap is 5.30 eV, against a measured 5.47 (as quoted by Baumann and Nemanich, Journal of Applied Physics 83, 2072, 1998). So these values are this method's, and aren't known to be a real contact's.", "properties": {}}, "notes": ["every interface is clean and at 0 K; the search lets the outer 3 to 4 Å of each crystal mix, which for a reactive metal can take up most or all of the contact, as that may be only 11 Å thick", "the search is short and can miss the lowest arrangement, and the barriers have no image lowering or band bending", "the k-mesh is shifted to leave out the zone's centre, so states at a band's very edge aren't sampled; a negative barrier means that the Fermi level lies in the band, and its size is rough", "VASP supplied the band edges' small steps from the k-mesh to the true extrema, and the spin–orbit shift", "each face has one terminating atom for each of its outer atoms, and the search favoured arrangements that keep that layer on it under the contact"], "electron_barrier_eV": 3.39, "hole_barrier_eV": 1.9, "hse06_band_gap_eV": 5.3, "interface_energy_J_per_m2": 3.25, "interface_energy_with_no_reservoir_J_per_m2": 3.47, "values_are": "means over the cells", "cells_without_a_result": 0, "barrier_standard_error_eV": 0.09, "barrier_standard_error_is": "from the 0.17 eV by which such a contact's cells usually scatter", "chemical_potentials_against_the_elements_eV": {"C": 0.0, "Pd": -0.21, "B": -0.43}, "cells": [{"contact_face": "(100)", "contact_strains_percent": [-2.0, -6.6], "area_angstrom2": 44.4, "formula": "C140B21N14Pd36", "electron_barrier_eV": 3.42, "hole_barrier_eV": 1.88, "interface_energy_J_per_m2": 3.12, "k_mesh": [6, 4, 1], "largest_force_eV_per_angstrom": 0.326, "relaxation_settled": true, "thickest_mixed_layer_angstrom": 0.0, "contact_atoms": 57, "contact_atoms_over_3.6_angstrom_from_the_semiconductors": 43, "structure_from_the_learned_potential": {"lattice_angstrom": [[2.518, 5.035, 0.0], [-7.553, 2.518, 0.0], [1.918, -3.263, 35.813]], "species": ["B", "B", "B", "Pd", "Pd", "Pd", "Pd", "Pd", "Pd", "B", "B", "B", "N", "N", "N", "N", "N", "N", "N", "C", "C", "C", "C", "C", "C", "C", "C", "C", "C", "C", "C", "C", "C", "C", "C", "C", "C", "C", "C", "C", "C", "C", "C", "C", "C", "C", "C", "C", "C", "C", "C", "C", "C", "C", "C", "C", "C", "C", "C", "C", "C", "C", "C", "C", "C", "C", "C", "C", "C", "C", "C", "C", "C", "C", "C", "C", "C", "C", "C", "C", "C", "C", "C", "C", "C", "C", "C", "C", "C", "C", "C", "C", "C", "C", "C", "C", "C", "C", "C", "C", "C", "C", "C", "C", "C", "C", "C", "C", "C", "C", "C", "C", "C", "C", "C", "C", "C", "C", "C", "C", "C", "C", "C", "C", "C", "C", "C", "C", "C", "C", "C", "C", "C", "C", "C", "C", "C", "C", "C", "C", "C", "C", "C", "C", "C", "C", "C", "C", "C", "C", "C", "C", "C", "C", "C", "C", "C", "C", "C", "N", "N", "N", "N", "N", "N", "N", "B", "B", "B", "Pd", "Pd", "Pd", "Pd", "Pd", "Pd", "B", "B", "B", "Pd", "Pd", "Pd", "Pd", "Pd", "Pd", "B", "B", "B", "Pd", "Pd", "Pd", "Pd", "Pd", "Pd", "B", "B", "B", "Pd", "Pd", "Pd", "Pd", "Pd", "Pd", "B", "B", "B", "Pd", "Pd", "Pd", "Pd", "Pd", "Pd"], "cartesian_positions_angstrom": [[1.477, 4.332, -13.328], [-3.003, 1.549, -13.252], [-4.343, 4.203, -13.257], [-6.167, 5.012, -12.288], [-1.388, 2.586, -12.288], [-0.115, 5.009, -12.06], [-7.299, 2.499, -11.983], [-4.288, 2.504, -11.901], [-3.28, 5.129, -11.77], [-0.001, 2.512, -10.596], [-2.501, 2.522, -10.55], [-5.019, 5.047, -10.54], [-2.535, 1.29, -9.752], [0.009, 1.293, -9.741], [-0.001, 3.742, -9.747], [-2.519, 6.289, -9.752], [-5.028, 6.264, -9.731], [-5.021, 3.821, -9.724], [-2.527, 3.73, -9.709], [-1.303, 6.28, -8.93], [-3.732, 6.306, -8.928], [-1.263, 1.26, -8.904], [1.258, 3.774, -8.898], [-1.25, 3.776, -8.887], [-6.291, 3.771, -8.893], [-3.775, 3.776, -8.866], [1.258, 5.035, -8.028], [-1.247, 5.028, -8.006], [-6.3, 2.518, -8.01], [-3.795, 2.512, -7.995], [-1.256, 2.513, -7.989], [-3.764, 5.04, -7.991], [-6.296, 5.031, -7.995], [-0.004, -0.002, -7.121], [0.01, 5.035, -7.123], [-5.045, 2.511, -7.119], [-2.522, 2.515, -7.116], [-2.511, 5.037, -7.119], [-5.037, 5.032, -7.114], [0.003, 2.519, -7.105], [-2.517, 3.779, -6.228], [-2.521, 1.257, -6.23], [-5.034, 3.768, -6.226], [-5.03, 6.29, -6.227], [-2.521, 6.293, -6.227], [0.001, 1.257, -6.224], [-0.006, 3.779, -6.225], [1.258, 3.778, -5.343], [-3.775, 3.773, -5.338], [-3.773, 6.29, -5.333], [-3.78, 1.26, -5.338], [-1.262, 3.774, -5.334], [-1.262, 1.255, -5.339], [-6.291, 3.777, -5.334], [-3.777, 5.03, -4.447], [-3.776, 2.518, -4.446], [-1.257, 2.514, -4.448], [-6.293, 2.514, -4.448], [-1.26, 5.036, -4.449], [1.259, 5.032, -4.448], [1.258, 2.521, -4.448], [0.0, 0.0, -3.561], [0.0, 2.518, -3.561], [-5.036, 2.518, -3.561], [-5.036, 5.036, -3.561], [0.0, 5.036, -3.561], [-2.518, 2.518, -3.561], [-2.518, 5.036, -3.561], [0.0, 1.259, -2.67], [0.0, 3.777, -2.67], [-5.036, 3.777, -2.67], [-5.036, 6.294, -2.67], [-2.518, 1.259, -2.67], [-2.518, 3.777, -2.67], [-2.518, 6.294, -2.67], [-3.777, 6.294, -1.78], [-6.294, 3.777, -1.78], [-3.777, 1.259, -1.78], [-3.777, 3.777, -1.78], [1.259, 3.777, -1.78], [-1.259, 1.259, -1.78], [-1.259, 3.777, -1.78], [-6.294, 2.518, -0.89], [1.259, 2.518, -0.89], [-3.777, 2.518, -0.89], [-3.777, 5.036, -0.89], [1.259, 5.036, -0.89], [-1.259, 2.518, -0.89], [-1.259, 5.036, -0.89], [-2.518, 5.036, 0.0], [-5.036, 2.518, 0.0], [0.0, 5.036, 0.0], [-2.518, 2.518, 0.0], [-5.036, 5.036, 0.0], [0.0, 0.0, 0.0], [0.0, 2.518, 0.0], [-2.518, 6.294, 0.89], [-5.036, 3.777, 0.89], [-2.518, 1.259, 0.89], [-2.518, 3.777, 0.89], [-5.036, 6.294, 0.89], [0.0, 1.259, 0.89], [0.0, 3.777, 0.89], [-1.259, 3.777, 1.78], [-3.777, 1.259, 1.78], [1.259, 3.777, 1.78], [-1.259, 1.259, 1.78], [-3.777, 3.777, 1.78], [-3.777, 6.294, 1.78], [-6.294, 3.777, 1.78], [-1.259, 5.036, 2.67], [-3.777, 2.518, 2.67], [1.259, 5.036, 2.67], [-1.259, 2.518, 2.67], [-3.777, 5.036, 2.67], [-6.294, 2.518, 2.67], [1.259, 2.518, 2.67], [0.0, 2.518, 3.561], [0.0, 5.036, 3.561], [-5.036, 5.036, 3.561], [0.0, 0.0, 3.561], [-2.518, 2.518, 3.561], [-2.518, 5.036, 3.561], [-5.036, 2.518, 3.561], [-2.515, 1.257, 4.451], [-5.038, 6.294, 4.452], [-5.037, 3.779, 4.448], [0.001, 1.259, 4.448], [-2.518, 3.776, 4.452], [-2.517, 6.295, 4.45], [-0.001, 3.778, 4.45], [-3.777, 6.293, 5.337], [-1.256, 1.255, 5.339], [-1.258, 6.288, 5.34], [-3.779, 3.77, 5.336], [-6.294, 3.776, 5.335], [-1.258, 3.777, 5.339], [1.256, 3.777, 5.342], [-3.782, 2.51, 6.229], [-6.287, 5.037, 6.229], [-3.77, 5.034, 6.226], [-1.258, 2.515, 6.222], [-6.3, 2.516, 6.229], [1.255, 5.034, 6.24], [-1.265, 5.032, 6.238], [-5.016, 5.036, 7.109], [-5.052, 2.51, 7.106], [-2.519, 2.511, 7.106], [0.002, 2.519, 7.104], [-2.52, 5.024, 7.124], [2.514, 5.033, 7.123], [-0.005, 5.031, 7.13], [-5.037, 3.776, 7.985], [-2.513, 3.77, 8.006], [-0.012, 1.256, 7.999], [-2.52, 1.253, 8.009], [0.0, 3.778, 8.015], [-2.559, 6.277, 8.04], [-4.995, 6.304, 8.048], [-6.291, 3.817, 8.823], [-3.785, 3.73, 8.836], [-3.782, 1.278, 8.85], [-1.264, 1.294, 8.857], [-1.268, 3.736, 8.861], [-3.776, 6.3, 8.861], [1.271, 3.74, 8.864], [-3.795, 2.5, 9.651], [1.23, 2.508, 9.661], [-1.266, 2.516, 9.715], [-5.537, 2.42, 10.881], [-4.529, 5.044, 11.009], [-1.514, 5.047, 11.089], [1.367, 5.061, 11.193], [0.123, 2.445, 11.401], [-2.655, 2.537, 11.403], [-4.485, 3.346, 12.371], [1.742, 3.476, 12.368], [-0.24, 5.737, 12.447], [-2.799, 4.317, 13.611], [-4.362, 6.922, 13.569], [-1.199, 1.688, 13.777], [-5.663, 4.394, 13.736], [0.169, 4.2, 13.757], [-4.045, 1.79, 13.73], [-3.055, 5.922, 14.911], [0.372, 0.948, 14.938], [-1.403, 3.397, 14.913], [-4.52, 5.044, 16.209], [1.369, 5.045, 16.21], [-2.869, 2.528, 16.218], [-5.793, 2.53, 16.186], [0.06, 2.54, 16.24], [-1.608, 5.036, 16.186], [-4.296, 3.412, 17.489], [1.585, 3.402, 17.466], [-0.089, 5.907, 17.445], [-2.768, 4.292, 18.736], [-4.435, 6.789, 18.682], [-1.101, 1.763, 18.736], [-5.744, 4.281, 18.724], [0.147, 4.282, 18.728], [-4.021, 1.763, 18.721], [-2.981, 5.929, 20.011], [0.279, 0.823, 19.987], [-1.329, 3.403, 20.014], [-4.547, 5.123, 21.171], [1.289, 4.931, 21.2], [-2.851, 2.507, 21.208], [-5.701, 2.6, 21.15], [-0.017, 2.404, 21.355], [-1.576, 5.011, 21.309]]}, "structure_relaxed_in_r2scan": {"lattice_angstrom": [[2.518, 5.035, 0.0], [-7.553, 2.518, 0.0], [1.912, -3.218, 35.758]], "species": ["B", "B", "B", "Pd", "Pd", "Pd", "Pd", "Pd", "Pd", "B", "B", "B", "N", "N", "N", "N", "N", "N", "N", "C", "C", "C", "C", "C", "C", "C", "C", "C", "C", "C", "C", "C", "C", "C", "C", "C", "C", "C", "C", "C", "C", "C", "C", "C", "C", "C", "C", "C", "C", "C", "C", "C", "C", "C", "C", "C", "C", "C", "C", "C", "C", "C", "C", "C", "C", "C", "C", "C", "C", "C", "C", "C", "C", "C", "C", "C", "C", "C", "C", "C", "C", "C", "C", "C", "C", "C", "C", "C", "C", "C", "C", "C", "C", "C", "C", "C", "C", "C", "C", "C", "C", "C", "C", "C", "C", "C", "C", "C", "C", "C", "C", "C", "C", "C", "C", "C", "C", "C", "C", "C", "C", "C", "C", "C", "C", "C", "C", "C", "C", "C", "C", "C", "C", "C", "C", "C", "C", "C", "C", "C", "C", "C", "C", "C", "C", "C", "C", "C", "C", "C", "C", "C", "C", "C", "C", "C", "C", "C", "C", "N", "N", "N", "N", "N", "N", "N", "B", "B", "B", "Pd", "Pd", "Pd", "Pd", "Pd", "Pd", "B", "B", "B", "Pd", "Pd", "Pd", "Pd", "Pd", "Pd", "B", "B", "B", "Pd", "Pd", "Pd", "Pd", "Pd", "Pd", "B", "B", "B", "Pd", "Pd", "Pd", "Pd", "Pd", "Pd", "B", "B", "B", "Pd", "Pd", "Pd", "Pd", "Pd", "Pd"], "cartesian_positions_angstrom": [[1.442, 4.252, -13.312], [-2.971, 1.504, -13.257], [-4.399, 4.141, -13.254], [-6.209, 4.938, -12.325], [-1.417, 2.575, -12.337], [-0.148, 4.949, -12.095], [-7.29, 2.437, -12.047], [-4.312, 2.465, -11.928], [-3.281, 5.119, -11.828], [-0.018, 2.495, -10.631], [-2.478, 2.537, -10.6], [-5.058, 5.038, -10.592], [-2.541, 1.308, -9.76], [0.001, 1.288, -9.741], [-0.005, 3.729, -9.752], [-2.515, 6.278, -9.781], [-5.02, 6.241, -9.728], [-5.021, 3.809, -9.734], [-2.532, 3.745, -9.73], [-1.291, 6.288, -8.94], [-3.736, 6.3, -8.931], [-1.262, 1.26, -8.911], [1.254, 3.771, -8.906], [-1.255, 3.779, -8.898], [-6.296, 3.771, -8.901], [-3.777, 3.774, -8.881], [1.256, 5.035, -8.035], [-1.249, 5.033, -8.022], [-6.294, 2.519, -8.019], [-3.793, 2.514, -8.007], [-1.268, 2.517, -7.994], [-3.759, 5.032, -8.0], [-6.293, 5.03, -7.995], [-0.003, 0.003, -7.135], [0.004, 5.031, -7.131], [-5.037, 2.515, -7.123], [-2.531, 2.514, -7.117], [-2.507, 5.037, -7.124], [-5.03, 5.038, -7.117], [-0.003, 2.519, -7.116], [-2.512, 3.777, -6.23], [-2.518, 1.253, -6.231], [-5.037, 3.774, -6.229], [-5.035, 6.3, -6.232], [-2.518, 6.294, -6.228], [0.001, 1.259, -6.23], [-0.006, 3.777, -6.228], [1.256, 3.78, -5.344], [-3.774, 3.776, -5.345], [-3.776, 6.294, -5.34], [-3.778, 1.258, -5.34], [-1.259, 3.775, -5.334], [-1.259, 1.254, -5.342], [-6.294, 3.781, -5.338], [-3.777, 5.033, -4.452], [-3.775, 2.52, -4.452], [-1.258, 2.513, -4.449], [-6.294, 2.518, -4.451], [-1.26, 5.035, -4.448], [1.26, 5.033, -4.448], [1.258, 2.523, -4.449], [0.0, 0.0, -3.561], [0.0, 2.518, -3.561], [-5.036, 2.518, -3.561], [-5.036, 5.036, -3.561], [0.0, 5.036, -3.561], [-2.518, 2.518, -3.561], [-2.518, 5.036, -3.561], [0.0, 1.259, -2.67], [0.0, 3.777, -2.67], [-5.036, 3.777, -2.67], [-5.036, 6.294, -2.67], [-2.518, 1.259, -2.67], [-2.518, 3.777, -2.67], [-2.518, 6.294, -2.67], [-3.777, 6.294, -1.78], [-6.294, 3.777, -1.78], [-3.777, 1.259, -1.78], [-3.777, 3.777, -1.78], [1.259, 3.777, -1.78], [-1.259, 1.259, -1.78], [-1.259, 3.777, -1.78], [-6.294, 2.518, -0.89], [1.259, 2.518, -0.89], [-3.777, 2.518, -0.89], [-3.777, 5.036, -0.89], [1.259, 5.036, -0.89], [-1.259, 2.518, -0.89], [-1.259, 5.036, -0.89], [-2.518, 5.036, 0.0], [-5.036, 2.518, 0.0], [0.0, 5.036, 0.0], [-2.518, 2.518, 0.0], [-5.036, 5.036, 0.0], [0.0, 0.0, 0.0], [0.0, 2.518, 0.0], [-2.518, 6.294, 0.89], [-5.036, 3.777, 0.89], [-2.518, 1.259, 0.89], [-2.518, 3.777, 0.89], [-5.036, 6.294, 0.89], [0.0, 1.259, 0.89], [0.0, 3.777, 0.89], [-1.259, 3.777, 1.78], [-3.777, 1.259, 1.78], [1.259, 3.777, 1.78], [-1.259, 1.259, 1.78], [-3.777, 3.777, 1.78], [-3.777, 6.294, 1.78], [-6.294, 3.777, 1.78], [-1.259, 5.036, 2.67], [-3.777, 2.518, 2.67], [1.259, 5.036, 2.67], [-1.259, 2.518, 2.67], [-3.777, 5.036, 2.67], [-6.294, 2.518, 2.67], [1.259, 2.518, 2.67], [0.0, 2.518, 3.561], [0.0, 5.036, 3.561], [-5.036, 5.036, 3.561], [0.0, 0.0, 3.561], [-2.518, 2.518, 3.561], [-2.518, 5.036, 3.561], [-5.036, 2.518, 3.561], [-2.516, 1.257, 4.457], [-5.036, 6.294, 4.448], [-5.038, 3.778, 4.444], [0.004, 1.258, 4.449], [-2.514, 3.777, 4.452], [-2.521, 6.294, 4.45], [0.007, 3.778, 4.455], [-3.779, 6.298, 5.34], [-1.253, 1.253, 5.342], [-1.262, 6.293, 5.341], [-3.778, 3.777, 5.332], [-6.292, 3.779, 5.337], [-1.255, 3.776, 5.341], [1.266, 3.777, 5.347], [-3.78, 2.517, 6.226], [-6.289, 5.035, 6.236], [-3.768, 5.035, 6.229], [-1.257, 2.516, 6.223], [-6.299, 2.522, 6.236], [1.257, 5.033, 6.247], [-1.26, 5.035, 6.237], [-5.015, 5.036, 7.113], [-5.048, 2.518, 7.109], [-2.518, 2.517, 7.104], [0.002, 2.518, 7.11], [-2.514, 5.033, 7.128], [2.514, 5.035, 7.134], [-0.003, 5.038, 7.135], [-5.036, 3.776, 7.988], [-2.512, 3.778, 8.007], [-0.009, 1.255, 8.01], [-2.517, 1.259, 8.013], [0.001, 3.784, 8.016], [-2.548, 6.288, 8.039], [-5.006, 6.295, 8.049], [-6.282, 3.805, 8.831], [-3.79, 3.751, 8.837], [-3.789, 1.302, 8.841], [-1.261, 1.296, 8.859], [-1.259, 3.749, 8.85], [-3.775, 6.298, 8.878], [1.279, 3.735, 8.864], [-3.762, 2.515, 9.69], [1.208, 2.5, 9.697], [-1.252, 2.535, 9.73], [-5.538, 2.422, 10.929], [-4.511, 5.076, 11.033], [-1.529, 5.104, 11.154], [1.406, 5.114, 11.204], [0.148, 2.461, 11.435], [-2.614, 2.602, 11.426], [-4.422, 3.395, 12.359], [1.706, 3.52, 12.363], [-0.186, 5.806, 12.415], [-2.819, 4.306, 13.656], [-4.403, 6.935, 13.6], [-1.212, 1.724, 13.794], [-5.665, 4.413, 13.691], [0.159, 4.251, 13.746], [-4.093, 1.788, 13.681], [-3.062, 5.936, 14.905], [0.393, 0.984, 14.908], [-1.386, 3.432, 14.919], [-4.515, 5.052, 16.184], [1.406, 5.087, 16.222], [-2.863, 2.537, 16.173], [-5.787, 2.543, 16.168], [0.087, 2.572, 16.198], [-1.594, 5.063, 16.186], [-4.302, 3.414, 17.445], [1.584, 3.415, 17.431], [-0.082, 5.935, 17.418], [-2.792, 4.287, 18.678], [-4.474, 6.778, 18.665], [-1.117, 1.772, 18.696], [-5.792, 4.262, 18.64], [0.13, 4.297, 18.678], [-4.039, 1.777, 18.69], [-2.999, 5.92, 19.944], [0.256, 0.813, 19.955], [-1.322, 3.415, 19.959], [-4.546, 5.107, 21.118], [1.274, 4.942, 21.169], [-2.81, 2.529, 21.182], [-5.688, 2.595, 21.064], [0.02, 2.417, 21.262], [-1.57, 5.045, 21.209]]}}, {"contact_face": "(010)", "contact_strains_percent": [1.4, -5.1], "area_angstrom2": 57.1, "formula": "C162B28N18Pd48", "electron_barrier_eV": 3.33, "hole_barrier_eV": 1.97, "interface_energy_J_per_m2": 3.2, "k_mesh": [4, 4, 1], "largest_force_eV_per_angstrom": 0.299, "relaxation_settled": true, "thickest_mixed_layer_angstrom": 0.0, "contact_atoms": 76, "contact_atoms_over_3.6_angstrom_from_the_semiconductors": 60, "structure_from_the_learned_potential": {"lattice_angstrom": [[-7.553, 0.0, 0.0], [-2.518, -7.553, 0.0], [-2.574, -2.977, 34.849]], "species": ["B", "B", "B", "B", "Pd", "Pd", "Pd", "Pd", "Pd", "Pd", "Pd", "Pd", "B", "B", "B", "B", "N", "N", "N", "N", "N", "N", "N", "N", "N", "C", "C", "C", "C", "C", "C", "C", "C", "C", "C", "C", "C", "C", "C", "C", "C", "C", "C", "C", "C", "C", "C", "C", "C", "C", "C", "C", "C", "C", "C", "C", "C", "C", "C", "C", "C", "C", "C", "C", "C", "C", "C", "C", "C", "C", "C", "C", "C", "C", "C", "C", "C", "C", "C", "C", "C", "C", "C", "C", "C", "C", "C", "C", "C", "C", "C", "C", "C", "C", "C", "C", "C", "C", "C", "C", "C", "C", "C", "C", "C", "C", "C", "C", "C", "C", "C", "C", "C", "C", "C", "C", "C", "C", "C", "C", "C", "C", "C", "C", "C", "C", "C", "C", "C", "C", "C", "C", "C", "C", "C", "C", "C", "C", "C", "C", "C", "C", "C", "C", "C", "C", "C", "C", "C", "C", "C", "C", "C", "C", "C", "C", "C", "C", "C", "C", "C", "C", "C", "C", "C", "C", "C", "C", "C", "C", "C", "C", "C", "C", "C", "C", "C", "C", "C", "C", "C", "C", "C", "C", "C", "C", "C", "N", "N", "N", "N", "N", "N", "N", "N", "N", "B", "B", "B", "B", "Pd", "Pd", "Pd", "Pd", "Pd", "Pd", "Pd", "Pd", "B", "B", "B", "B", "Pd", "Pd", "Pd", "Pd", "Pd", "Pd", "Pd", "Pd", "B", "B", "B", "B", "Pd", "Pd", "Pd", "Pd", "Pd", "Pd", "Pd", "Pd", "B", "B", "B", "B", "Pd", "Pd", "Pd", "Pd", "Pd", "Pd", "Pd", "Pd", "B", "B", "B", "B", "Pd", "Pd", "Pd", "Pd", "Pd", "Pd", "Pd", "Pd"], "cartesian_positions_angstrom": [[-3.816, -6.665, -11.763], [-8.868, -4.645, -11.708], [-3.71, -1.18, -11.632], [-6.51, -2.647, -11.294], [-6.866, -4.64, -11.025], [-4.398, -2.999, -10.818], [-9.479, -6.464, -10.853], [-1.747, -1.018, -10.841], [-7.049, -7.25, -10.314], [-4.508, -5.848, -9.989], [-1.799, -3.7, -9.865], [-6.65, -1.45, -9.659], [-8.717, -6.372, -8.851], [-3.692, -3.703, -8.838], [-1.13, -1.228, -8.808], [-6.239, -6.285, -8.746], [-8.794, -5.105, -8.034], [-3.804, -4.957, -8.004], [-1.283, -2.455, -7.987], [-3.789, -2.528, -7.966], [-1.238, -0.027, -7.945], [-8.808, -7.541, -7.943], [-6.302, -5.061, -7.946], [-6.311, -2.573, -7.935], [-6.259, -7.515, -7.915], [-5.066, -2.508, -7.154], [-2.512, -5.049, -7.161], [-7.519, -2.531, -7.139], [-7.545, -5.032, -7.124], [-2.53, -2.495, -7.122], [-5.046, -5.015, -7.114], [-7.524, -7.561, -7.097], [-2.521, -7.558, -7.094], [-2.497, -0.01, -7.098], [-2.509, -3.776, -6.258], [-7.566, -3.778, -6.24], [-5.051, -3.766, -6.23], [-5.038, -1.265, -6.228], [-2.536, -6.294, -6.232], [-7.542, -1.268, -6.216], [-5.009, -6.289, -6.222], [-2.524, -1.259, -6.212], [-7.551, -6.287, -6.221], [-3.776, -3.782, -5.354], [-8.818, -3.785, -5.357], [-6.292, -1.264, -5.334], [-3.78, -1.265, -5.34], [-6.3, -3.777, -5.346], [-1.254, -1.265, -5.336], [-8.812, -6.289, -5.344], [-6.287, -6.295, -5.339], [-3.776, -6.289, -5.327], [-3.775, -2.523, -4.454], [-3.778, -5.031, -4.443], [-8.816, -5.033, -4.447], [-8.814, -7.552, -4.449], [-3.772, -0.004, -4.448], [-6.294, -5.034, -4.449], [-6.297, -2.525, -4.448], [-1.258, -2.53, -4.455], [-3.774, -7.557, -4.444], [-2.518, -5.036, -3.561], [-2.518, -2.518, -3.561], [-7.553, -5.036, -3.561], [-7.553, -2.518, -3.561], [-7.553, 0.0, -3.561], [-5.036, -5.036, -3.561], [-5.036, -2.518, -3.561], [-5.036, 0.0, -3.561], [-2.518, 0.0, -3.561], [-2.518, -3.777, -2.67], [-2.518, -1.259, -2.67], [-7.553, -3.777, -2.67], [-7.553, -1.259, -2.67], [-2.518, -6.294, -2.67], [-5.036, -3.777, -2.67], [-5.036, -1.259, -2.67], [-7.553, -6.294, -2.67], [-5.036, -6.294, -2.67], [-8.812, -6.294, -1.78], [-1.259, -3.777, -1.78], [-6.294, -6.294, -1.78], [-6.294, -3.777, -1.78], [-6.294, -1.259, -1.78], [-3.777, -6.294, -1.78], [-3.777, -3.777, -1.78], [-3.777, -1.259, -1.78], [-1.259, -1.259, -1.78], [-8.812, -5.036, -0.89], [-1.259, -2.518, -0.89], [-6.294, -5.036, -0.89], [-6.294, -2.518, -0.89], [-6.294, 0.0, -0.89], [-3.777, -5.036, -0.89], [-3.777, -2.518, -0.89], [-3.777, 0.0, -0.89], [-1.259, 0.0, -0.89], [-7.553, -7.553, 0.0], [-7.553, -5.036, 0.0], [-5.036, -7.553, 0.0], [-5.036, -5.036, 0.0], [-5.036, -2.518, 0.0], [-2.518, -7.553, 0.0], [-2.518, -5.036, 0.0], [-2.518, -2.518, 0.0], [-7.553, -2.518, 0.0], [-7.553, -6.294, 0.89], [-7.553, -3.777, 0.89], [-5.036, -6.294, 0.89], [-5.036, -3.777, 0.89], [-5.036, -1.259, 0.89], [-2.518, -6.294, 0.89], [-2.518, -3.777, 0.89], [-2.518, -1.259, 0.89], [-7.553, -1.259, 0.89], [-3.777, -1.259, 1.78], [-6.294, -6.294, 1.78], [-1.259, -1.259, 1.78], [-3.777, -6.294, 1.78], [-3.777, -3.777, 1.78], [-6.294, -1.259, 1.78], [-8.812, -6.294, 1.78], [-8.812, -3.777, 1.78], [-6.294, -3.777, 1.78], [-6.294, -7.553, 2.67], [-6.294, -5.036, 2.67], [-3.777, -7.553, 2.67], [-3.777, -5.036, 2.67], [-3.777, -2.518, 2.67], [-8.812, -7.553, 2.67], [-8.812, -5.036, 2.67], [-1.259, -2.518, 2.67], [-6.294, -2.518, 2.67], [-2.518, -2.518, 3.561], [-2.518, 0.0, 3.561], [-7.553, -2.518, 3.561], [-2.518, -7.553, 3.561], [-2.518, -5.036, 3.561], [-5.036, -2.518, 3.561], [-7.553, -7.553, 3.561], [-7.553, -5.036, 3.561], [-5.036, -5.036, 3.561], [-7.55, -1.266, 4.448], [-2.517, -3.774, 4.449], [-2.514, -6.293, 4.448], [-5.035, -3.781, 4.445], [-5.032, -1.256, 4.445], [-7.552, -3.773, 4.45], [-7.554, -6.295, 4.448], [-2.522, -1.264, 4.449], [-5.028, -6.288, 4.45], [-6.289, -3.778, 5.337], [-3.778, -1.256, 5.341], [-8.81, -6.293, 5.338], [-1.259, -3.775, 5.34], [-6.292, -6.293, 5.336], [-3.778, -3.777, 5.339], [-6.29, -1.264, 5.343], [-1.26, -1.268, 5.337], [-3.77, -6.297, 5.345], [-6.291, -2.524, 6.23], [-3.78, -2.519, 6.223], [-8.812, -7.553, 6.223], [-3.775, -7.56, 6.219], [-6.29, -7.547, 6.228], [-8.8, -5.033, 6.222], [-6.288, -5.033, 6.228], [-1.269, -2.523, 6.234], [-3.771, -5.038, 6.238], [-7.553, -2.516, 7.103], [-7.557, -7.551, 7.104], [-2.503, -0.008, 7.109], [-2.497, -5.044, 7.108], [-2.543, -2.528, 7.118], [-0.005, 0.001, 7.114], [-5.02, -2.525, 7.121], [-7.537, -5.02, 7.12], [-5.047, -5.037, 7.128], [-7.574, -1.255, 7.992], [-5.029, -1.256, 7.991], [-2.5, -3.805, 8.003], [-5.019, -6.314, 8.005], [-2.541, -1.252, 8.004], [-7.58, -6.272, 8.01], [-7.557, -3.766, 8.02], [-2.48, -6.3, 8.033], [-5.026, -3.768, 8.04], [-8.788, -6.229, 8.804], [-1.281, -1.323, 8.828], [-6.294, -1.27, 8.843], [-8.803, -3.757, 8.841], [-3.761, -6.286, 8.849], [-3.798, -1.22, 8.854], [-6.272, -6.333, 8.864], [-3.744, -3.856, 8.884], [-6.293, -3.691, 8.914], [-1.354, -2.564, 9.668], [-6.433, -7.55, 9.693], [-3.87, -5.111, 9.718], [-6.345, -2.441, 9.738], [-8.466, -7.296, 10.541], [-5.785, -5.072, 10.744], [-3.154, -2.865, 10.828], [-0.635, -1.28, 11.102], [-3.173, -5.699, 11.694], [-5.756, -2.254, 11.732], [-3.355, -0.152, 11.738], [-8.26, -4.01, 11.809], [-8.632, -6.029, 12.116], [-6.295, -4.08, 12.565], [-1.388, 0.037, 12.536], [-3.818, -2.049, 12.622], [-6.945, -0.063, 13.331], [-1.921, -1.951, 13.451], [-4.405, -3.929, 13.429], [-6.98, -5.825, 13.442], [-6.929, -2.975, 14.384], [-1.901, -4.847, 14.351], [-4.431, -6.757, 14.413], [-4.46, -1.103, 14.417], [-6.402, -1.093, 15.168], [-1.308, -3.036, 15.178], [-3.786, -4.911, 15.225], [-6.36, -6.796, 15.239], [-0.737, -1.17, 16.036], [-3.226, -3.038, 16.042], [-5.737, -4.925, 16.037], [-8.302, -6.81, 16.02], [-5.755, -2.08, 17.01], [-8.273, -3.988, 17.015], [-3.243, -5.883, 17.045], [-3.246, -0.198, 17.052], [-6.358, -3.928, 17.837], [-8.868, -5.84, 17.85], [-1.314, -0.196, 17.864], [-3.834, -2.065, 17.853], [-6.945, -0.141, 18.678], [-1.909, -2.046, 18.691], [-4.428, -3.928, 18.655], [-6.945, -5.792, 18.666], [-6.931, -2.963, 19.669], [-1.895, -4.87, 19.676], [-4.446, -6.765, 19.674], [-4.438, -1.099, 19.668], [-6.365, -1.087, 20.515], [-1.268, -3.04, 20.529], [-3.838, -4.886, 20.467], [-6.396, -6.774, 20.477], [-0.732, -1.166, 21.34], [-3.2, -3.037, 21.299], [-5.759, -4.936, 21.315], [-8.285, -6.822, 21.331], [-5.736, -2.206, 22.223], [-8.261, -4.06, 22.377], [-3.226, -5.839, 22.266], [-3.265, -0.202, 22.275]]}, "structure_relaxed_in_r2scan": {"lattice_angstrom": [[-7.553, 0.0, 0.0], [-2.518, -7.553, 0.0], [-2.588, -2.987, 34.868]], "species": ["B", "B", "B", "B", "Pd", "Pd", "Pd", "Pd", "Pd", "Pd", "Pd", "Pd", "B", "B", "B", "B", "N", "N", "N", "N", "N", "N", "N", "N", "N", "C", "C", "C", "C", "C", "C", "C", "C", "C", "C", "C", "C", "C", "C", "C", "C", "C", "C", "C", "C", "C", "C", "C", "C", "C", "C", "C", "C", "C", "C", "C", "C", "C", "C", "C", "C", "C", "C", "C", "C", "C", "C", "C", "C", "C", "C", "C", "C", "C", "C", "C", "C", "C", "C", "C", "C", "C", "C", "C", "C", "C", "C", "C", "C", "C", "C", "C", "C", "C", "C", "C", "C", "C", "C", "C", "C", "C", "C", "C", "C", "C", "C", "C", "C", "C", "C", "C", "C", "C", "C", "C", "C", "C", "C", "C", "C", "C", "C", "C", "C", "C", "C", "C", "C", "C", "C", "C", "C", "C", "C", "C", "C", "C", "C", "C", "C", "C", "C", "C", "C", "C", "C", "C", "C", "C", "C", "C", "C", "C", "C", "C", "C", "C", "C", "C", "C", "C", "C", "C", "C", "C", "C", "C", "C", "C", "C", "C", "C", "C", "C", "C", "C", "C", "C", "C", "C", "C", "C", "C", "C", "C", "C", "N", "N", "N", "N", "N", "N", "N", "N", "N", "B", "B", "B", "B", "Pd", "Pd", "Pd", "Pd", "Pd", "Pd", "Pd", "Pd", "B", "B", "B", "B", "Pd", "Pd", "Pd", "Pd", "Pd", "Pd", "Pd", "Pd", "B", "B", "B", "B", "Pd", "Pd", "Pd", "Pd", "Pd", "Pd", "Pd", "Pd", "B", "B", "B", "B", "Pd", "Pd", "Pd", "Pd", "Pd", "Pd", "Pd", "Pd", "B", "B", "B", "B", "Pd", "Pd", "Pd", "Pd", "Pd", "Pd", "Pd", "Pd"], "cartesian_positions_angstrom": [[-3.776, -6.731, -11.738], [-8.864, -4.687, -11.67], [-3.706, -1.197, -11.701], [-6.398, -2.788, -11.458], [-6.89, -4.706, -10.96], [-4.362, -3.027, -10.84], [-9.408, -6.548, -10.878], [-1.776, -1.039, -10.854], [-6.993, -7.362, -10.32], [-4.416, -5.838, -9.994], [-1.758, -3.655, -9.883], [-6.68, -1.566, -9.779], [-8.643, -6.372, -8.887], [-3.675, -3.684, -8.867], [-1.132, -1.255, -8.845], [-6.276, -6.251, -8.794], [-8.796, -5.119, -8.017], [-3.805, -4.955, -8.008], [-1.282, -2.474, -7.979], [-3.793, -2.515, -7.96], [-1.234, -0.039, -7.964], [-8.8, -7.548, -7.966], [-6.295, -5.04, -7.931], [-6.31, -2.578, -7.946], [-6.256, -7.48, -7.921], [-5.062, -2.508, -7.144], [-2.515, -5.056, -7.16], [-7.52, -2.535, -7.134], [-7.551, -5.03, -7.127], [-2.539, -2.5, -7.116], [-5.042, -5.009, -7.114], [-7.525, -7.557, -7.107], [-2.515, -7.557, -7.112], [-2.495, 0.0, -7.109], [-2.502, -3.782, -6.251], [-7.566, -3.784, -6.236], [-5.049, -3.77, -6.225], [-5.031, -1.256, -6.232], [-2.53, -6.295, -6.239], [-7.543, -1.265, -6.229], [-5.009, -6.285, -6.223], [-2.528, -1.254, -6.223], [-7.553, -6.292, -6.219], [-3.775, -3.777, -5.349], [-8.812, -3.779, -5.345], [-6.292, -1.256, -5.341], [-3.776, -1.256, -5.337], [-6.301, -3.778, -5.342], [-1.257, -1.259, -5.344], [-8.813, -6.288, -5.344], [-6.29, -6.291, -5.342], [-3.772, -6.29, -5.333], [-3.775, -2.516, -4.453], [-3.774, -5.032, -4.449], [-8.815, -5.034, -4.45], [-8.812, -7.549, -4.452], [-3.777, 0.004, -4.448], [-6.294, -5.038, -4.449], [-6.294, -2.517, -4.451], [-1.26, -2.516, -4.452], [-3.776, -7.556, -4.447], [-2.518, -5.036, -3.561], [-2.518, -2.518, -3.561], [-7.553, -5.036, -3.561], [-7.553, -2.518, -3.561], [-7.553, 0.0, -3.561], [-5.036, -5.036, -3.561], [-5.036, -2.518, -3.561], [-5.036, 0.0, -3.561], [-2.518, 0.0, -3.561], [-2.518, -3.777, -2.67], [-2.518, -1.259, -2.67], [-7.553, -3.777, -2.67], [-7.553, -1.259, -2.67], [-2.518, -6.294, -2.67], [-5.036, -3.777, -2.67], [-5.036, -1.259, -2.67], [-7.553, -6.294, -2.67], [-5.036, -6.294, -2.67], [-8.812, -6.294, -1.78], [-1.259, -3.777, -1.78], [-6.294, -6.294, -1.78], [-6.294, -3.777, -1.78], [-6.294, -1.259, -1.78], [-3.777, -6.294, -1.78], [-3.777, -3.777, -1.78], [-3.777, -1.259, -1.78], [-1.259, -1.259, -1.78], [-8.812, -5.036, -0.89], [-1.259, -2.518, -0.89], [-6.294, -5.036, -0.89], [-6.294, -2.518, -0.89], [-6.294, 0.0, -0.89], [-3.777, -5.036, -0.89], [-3.777, -2.518, -0.89], [-3.777, 0.0, -0.89], [-1.259, 0.0, -0.89], [-7.553, -7.553, 0.0], [-7.553, -5.036, 0.0], [-5.036, -7.553, 0.0], [-5.036, -5.036, 0.0], [-5.036, -2.518, 0.0], [-2.518, -7.553, 0.0], [-2.518, -5.036, 0.0], [-2.518, -2.518, 0.0], [-7.553, -2.518, 0.0], [-7.553, -6.294, 0.89], [-7.553, -3.777, 0.89], [-5.036, -6.294, 0.89], [-5.036, -3.777, 0.89], [-5.036, -1.259, 0.89], [-2.518, -6.294, 0.89], [-2.518, -3.777, 0.89], [-2.518, -1.259, 0.89], [-7.553, -1.259, 0.89], [-3.777, -1.259, 1.78], [-6.294, -6.294, 1.78], [-1.259, -1.259, 1.78], [-3.777, -6.294, 1.78], [-3.777, -3.777, 1.78], [-6.294, -1.259, 1.78], [-8.812, -6.294, 1.78], [-8.812, -3.777, 1.78], [-6.294, -3.777, 1.78], [-6.294, -7.553, 2.67], [-6.294, -5.036, 2.67], [-3.777, -7.553, 2.67], [-3.777, -5.036, 2.67], [-3.777, -2.518, 2.67], [-8.812, -7.553, 2.67], [-8.812, -5.036, 2.67], [-1.259, -2.518, 2.67], [-6.294, -2.518, 2.67], [-2.518, -2.518, 3.561], [-2.518, 0.0, 3.561], [-7.553, -2.518, 3.561], [-2.518, -7.553, 3.561], [-2.518, -5.036, 3.561], [-5.036, -2.518, 3.561], [-7.553, -7.553, 3.561], [-7.553, -5.036, 3.561], [-5.036, -5.036, 3.561], [-7.551, -1.259, 4.453], [-2.513, -3.778, 4.451], [-2.511, -6.293, 4.452], [-5.036, -3.778, 4.45], [-5.026, -1.26, 4.452], [-7.547, -3.776, 4.452], [-7.55, -6.293, 4.453], [-2.516, -1.26, 4.45], [-5.037, -6.294, 4.454], [-6.289, -3.774, 5.342], [-3.772, -1.258, 5.342], [-8.807, -6.292, 5.341], [-1.254, -3.781, 5.337], [-6.293, -6.294, 5.344], [-3.777, -3.784, 5.333], [-6.287, -1.256, 5.336], [-1.259, -1.262, 5.338], [-3.774, -6.297, 5.336], [-6.289, -2.516, 6.23], [-3.78, -2.529, 6.223], [-8.812, -7.554, 6.234], [-3.77, -7.555, 6.226], [-6.292, -7.552, 6.234], [-8.8, -5.035, 6.237], [-6.294, -5.03, 6.237], [-1.265, -2.524, 6.23], [-3.775, -5.038, 6.235], [-7.55, -2.512, 7.107], [-7.558, -7.549, 7.12], [-2.503, -0.008, 7.112], [-2.503, -5.042, 7.112], [-2.546, -2.534, 7.117], [-0.003, 0.004, 7.125], [-5.022, -2.515, 7.129], [-7.538, -5.027, 7.134], [-5.046, -5.036, 7.137], [-7.582, -1.25, 7.997], [-5.04, -1.254, 8.003], [-2.511, -3.809, 8.006], [-5.016, -6.315, 8.004], [-2.54, -1.264, 7.996], [-7.587, -6.281, 8.024], [-7.554, -3.774, 8.016], [-2.492, -6.3, 8.036], [-5.042, -3.762, 8.041], [-8.796, -6.23, 8.835], [-1.299, -1.326, 8.812], [-6.308, -1.261, 8.852], [-8.809, -3.772, 8.822], [-3.764, -6.298, 8.847], [-3.802, -1.22, 8.854], [-6.272, -6.341, 8.87], [-3.753, -3.854, 8.895], [-6.308, -3.694, 8.91], [-1.275, -2.561, 9.687], [-6.424, -7.557, 9.737], [-3.882, -5.127, 9.754], [-6.468, -2.437, 9.775], [-8.432, -7.232, 10.675], [-5.807, -5.144, 10.763], [-3.161, -2.948, 10.876], [-0.581, -1.404, 11.199], [-3.2, -5.753, 11.729], [-5.721, -2.243, 11.767], [-3.274, -0.195, 11.748], [-8.226, -4.074, 11.828], [-8.719, -5.992, 12.338], [-6.252, -4.107, 12.552], [-1.343, -0.03, 12.592], [-3.792, -2.06, 12.622], [-6.921, -0.133, 13.394], [-1.922, -1.999, 13.512], [-4.382, -3.959, 13.44], [-6.922, -5.877, 13.459], [-6.924, -3.013, 14.375], [-1.871, -4.889, 14.344], [-4.394, -6.807, 14.466], [-4.427, -1.146, 14.459], [-6.358, -1.165, 15.222], [-1.278, -3.088, 15.225], [-3.771, -4.946, 15.238], [-6.338, -6.835, 15.267], [-0.704, -1.22, 16.077], [-3.203, -3.087, 16.063], [-5.726, -4.953, 16.06], [-8.287, -6.85, 16.042], [-5.748, -2.135, 17.055], [-8.254, -4.03, 17.054], [-3.224, -5.903, 17.07], [-3.234, -0.237, 17.082], [-6.333, -4.002, 17.87], [-8.854, -5.884, 17.876], [-1.304, -0.212, 17.887], [-3.818, -2.108, 17.877], [-6.936, -0.182, 18.7], [-1.89, -2.078, 18.704], [-4.404, -3.978, 18.671], [-6.932, -5.863, 18.686], [-6.931, -2.995, 19.68], [-1.868, -4.918, 19.712], [-4.43, -6.812, 19.694], [-4.433, -1.123, 19.689], [-6.358, -1.125, 20.529], [-1.278, -3.051, 20.533], [-3.818, -4.932, 20.489], [-6.382, -6.822, 20.519], [-0.714, -1.203, 21.375], [-3.211, -3.069, 21.291], [-5.761, -4.963, 21.295], [-8.282, -6.878, 21.41], [-5.714, -2.22, 22.242], [-8.268, -4.083, 22.36], [-3.234, -5.89, 22.295], [-3.257, -0.261, 22.317]]}}, {"contact_face": "(010)", "contact_strains_percent": [4.5, -4.5], "area_angstrom2": 44.4, "formula": "C126B18N14Pd30", "electron_barrier_eV": 3.36, "hole_barrier_eV": 1.93, "interface_energy_J_per_m2": 3.35, "k_mesh": [6, 4, 1], "largest_force_eV_per_angstrom": 0.213, "relaxation_settled": true, "thickest_mixed_layer_angstrom": 0.0, "contact_atoms": 48, "contact_atoms_over_3.6_angstrom_from_the_semiconductors": 36, "structure_from_the_learned_potential": {"lattice_angstrom": [[2.518, 5.035, 0.0], [-7.553, 2.518, 0.0], [4.066, 0.668, 31.827]], "species": ["B", "B", "B", "Pd", "Pd", "Pd", "Pd", "Pd", "Pd", "B", "B", "B", "N", "N", "N", "N", "N", "N", "N", "C", "C", "C", "C", "C", "C", "C", "C", "C", "C", "C", "C", "C", "C", "C", "C", "C", "C", "C", "C", "C", "C", "C", "C", "C", "C", "C", "C", "C", "C", "C", "C", "C", "C", "C", "C", "C", "C", "C", "C", "C", "C", "C", "C", "C", "C", "C", "C", "C", "C", "C", "C", "C", "C", "C", "C", "C", "C", "C", "C", "C", "C", "C", "C", "C", "C", "C", "C", "C", "C", "C", "C", "C", "C", "C", "C", "C", "C", "C", "C", "C", "C", "C", "C", "C", "C", "C", "C", "C", "C", "C", "C", "C", "C", "C", "C", "C", "C", "C", "C", "C", "C", "C", "C", "C", "C", "C", "C", "C", "C", "C", "C", "C", "C", "C", "C", "C", "C", "C", "C", "C", "C", "C", "C", "C", "C", "N", "N", "N", "N", "N", "N", "N", "B", "B", "B", "Pd", "Pd", "Pd", "Pd", "Pd", "Pd", "B", "B", "B", "Pd", "Pd", "Pd", "Pd", "Pd", "Pd", "B", "B", "B", "Pd", "Pd", "Pd", "Pd", "Pd", "Pd", "B", "B", "B", "Pd", "Pd", "Pd", "Pd", "Pd", "Pd"], "cartesian_positions_angstrom": [[-1.825, 6.26, -12.58], [-0.098, 3.634, -12.522], [-6.16, 3.668, -12.24], [-4.235, 3.169, -11.886], [-5.705, 5.727, -11.718], [-0.046, 5.509, -11.713], [-1.659, 2.887, -11.193], [-2.826, 5.604, -10.846], [0.191, 0.872, -10.591], [-5.086, 6.4, -9.714], [-2.489, 1.333, -9.72], [-2.538, 3.817, -9.638], [-3.84, 6.272, -8.89], [-3.722, 1.275, -8.876], [1.281, 3.773, -8.852], [-6.243, 3.756, -8.84], [-1.286, 1.24, -8.848], [-3.761, 3.775, -8.83], [-1.306, 3.798, -8.812], [-6.295, 4.998, -8.045], [-6.276, 2.552, -8.028], [-3.776, 2.522, -8.006], [-1.251, 5.046, -7.998], [-3.8, 5.03, -8.007], [1.26, 5.014, -7.989], [-1.251, 2.531, -7.99], [0.005, 2.52, -7.128], [-5.028, 2.513, -7.12], [-7.548, 2.518, -7.109], [-5.041, 5.014, -7.113], [-2.527, 5.068, -7.113], [-0.0, 5.02, -7.106], [-2.515, 2.52, -7.105], [-5.038, 3.77, -6.224], [-0.001, 1.261, -6.233], [-5.044, 6.286, -6.231], [-2.517, 6.305, -6.218], [-2.509, 1.259, -6.226], [0.002, 3.767, -6.227], [-2.511, 3.784, -6.227], [-6.299, 3.778, -5.34], [-1.252, 3.776, -5.336], [1.252, 3.776, -5.34], [-1.256, 1.261, -5.335], [-3.773, 3.782, -5.341], [-3.766, 1.267, -5.337], [-3.784, 6.294, -5.341], [-6.295, 5.039, -4.449], [-1.258, 5.041, -4.451], [1.262, 5.034, -4.45], [-3.777, 5.039, -4.446], [-6.292, 2.517, -4.451], [-1.26, 2.517, -4.444], [-3.778, 2.523, -4.447], [0.0, 0.0, -3.561], [0.0, 2.518, -3.561], [-5.036, 2.518, -3.561], [-5.036, 5.036, -3.561], [0.0, 5.036, -3.561], [-2.518, 2.518, -3.561], [-2.518, 5.036, -3.561], [0.0, 1.259, -2.67], [0.0, 3.777, -2.67], [-5.036, 3.777, -2.67], [-5.036, 6.294, -2.67], [-2.518, 1.259, -2.67], [-2.518, 3.777, -2.67], [-2.518, 6.294, -2.67], [-3.777, 6.294, -1.78], [-6.294, 3.777, -1.78], [-3.777, 1.259, -1.78], [-3.777, 3.777, -1.78], [1.259, 3.777, -1.78], [-1.259, 1.259, -1.78], [-1.259, 3.777, -1.78], [-6.294, 2.518, -0.89], [1.259, 2.518, -0.89], [-3.777, 2.518, -0.89], [-3.777, 5.036, -0.89], [1.259, 5.036, -0.89], [-1.259, 2.518, -0.89], [-1.259, 5.036, -0.89], [-2.518, 5.036, 0.0], [-5.036, 2.518, 0.0], [0.0, 5.036, 0.0], [-2.518, 2.518, 0.0], [-5.036, 5.036, 0.0], [0.0, 0.0, 0.0], [0.0, 2.518, 0.0], [-2.518, 6.294, 0.89], [-5.036, 3.777, 0.89], [-2.518, 1.259, 0.89], [-2.518, 3.777, 0.89], [-5.036, 6.294, 0.89], [0.0, 1.259, 0.89], [0.0, 3.777, 0.89], [-1.259, 3.777, 1.78], [-3.777, 1.259, 1.78], [1.259, 3.777, 1.78], [-1.259, 1.259, 1.78], [-3.777, 3.777, 1.78], [-3.777, 6.294, 1.78], [-6.294, 3.777, 1.78], [-1.259, 5.036, 2.67], [-3.777, 2.518, 2.67], [1.259, 5.036, 2.67], [-1.259, 2.518, 2.67], [-3.777, 5.036, 2.67], [-6.294, 2.518, 2.67], [1.259, 2.518, 2.67], [0.0, 2.518, 3.561], [0.0, 5.036, 3.561], [-5.036, 5.036, 3.561], [0.0, 0.0, 3.561], [-2.518, 2.518, 3.561], [-2.518, 5.036, 3.561], [-5.036, 2.518, 3.561], [-5.04, 6.298, 4.449], [0.001, 3.777, 4.447], [-2.512, 1.259, 4.451], [-2.518, 3.775, 4.445], [-2.517, 6.294, 4.446], [-5.04, 3.775, 4.45], [0.002, 1.258, 4.451], [-3.779, 6.301, 5.339], [1.254, 3.776, 5.342], [-1.253, 6.293, 5.335], [-3.777, 3.769, 5.335], [-1.256, 3.781, 5.334], [-6.301, 3.772, 5.347], [-1.254, 1.257, 5.352], [-3.77, 5.033, 6.199], [1.249, 2.511, 6.223], [-1.264, 2.53, 6.226], [-1.242, 5.044, 6.217], [-3.774, 2.502, 6.233], [1.265, 5.024, 6.232], [-6.289, 2.532, 6.243], [-2.482, 5.035, 7.086], [-5.059, 5.034, 7.092], [-2.514, 2.535, 7.122], [-5.035, 7.529, 7.134], [-0.005, 2.56, 7.143], [-5.03, 2.517, 7.147], [0.008, 4.998, 7.142], [0.0, 3.778, 7.927], [-2.53, 3.795, 7.926], [-2.573, 6.279, 7.958], [-5.019, 6.269, 7.949], [-4.982, 3.788, 7.983], [-2.491, 1.276, 8.001], [-0.048, 1.243, 8.006], [-3.805, 5.911, 8.75], [-3.722, 4.142, 8.741], [-1.273, 1.278, 8.8], [-6.164, 3.848, 9.948], [-0.163, 3.839, 10.019], [-1.594, 6.453, 9.948], [-1.287, 1.329, 10.827], [-3.065, 3.893, 10.858], [-4.596, 6.317, 10.884], [1.003, 4.398, 11.532], [-4.982, 4.366, 11.517], [-3.195, 1.938, 11.636], [0.766, 2.497, 12.426], [-0.902, 5.019, 12.429], [-5.128, 2.47, 12.396], [-2.206, 2.478, 13.434], [-3.908, 4.961, 13.434], [1.982, 4.984, 13.397], [-0.322, 1.872, 14.162], [-2.004, 4.414, 14.152], [-3.692, 6.888, 14.143], [-0.124, 3.8, 14.929], [-1.802, 6.318, 14.932], [-6.006, 3.769, 14.924], [-1.374, 1.289, 15.95], [-3.042, 3.781, 15.956], [-4.739, 6.297, 15.948], [-3.255, 1.864, 16.744], [-4.922, 4.368, 16.695], [0.914, 4.408, 16.714], [0.778, 2.475, 17.453], [-0.948, 5.001, 17.494], [-5.142, 2.449, 17.485], [-2.176, 2.491, 18.514], [-3.793, 4.937, 18.482], [2.067, 5.039, 18.394]]}, "structure_relaxed_in_r2scan": {"lattice_angstrom": [[2.518, 5.035, 0.0], [-7.553, 2.518, 0.0], [4.042, 0.693, 31.922]], "species": ["B", "B", "B", "Pd", "Pd", "Pd", "Pd", "Pd", "Pd", "B", "B", "B", "N", "N", "N", "N", "N", "N", "N", "C", "C", "C", "C", "C", "C", "C", "C", "C", "C", "C", "C", "C", "C", "C", "C", "C", "C", "C", "C", "C", "C", "C", "C", "C", "C", "C", "C", "C", "C", "C", "C", "C", "C", "C", "C", "C", "C", "C", "C", "C", "C", "C", "C", "C", "C", "C", "C", "C", "C", "C", "C", "C", "C", "C", "C", "C", "C", "C", "C", "C", "C", "C", "C", "C", "C", "C", "C", "C", "C", "C", "C", "C", "C", "C", "C", "C", "C", "C", "C", "C", "C", "C", "C", "C", "C", "C", "C", "C", "C", "C", "C", "C", "C", "C", "C", "C", "C", "C", "C", "C", "C", "C", "C", "C", "C", "C", "C", "C", "C", "C", "C", "C", "C", "C", "C", "C", "C", "C", "C", "C", "C", "C", "C", "C", "C", "N", "N", "N", "N", "N", "N", "N", "B", "B", "B", "Pd", "Pd", "Pd", "Pd", "Pd", "Pd", "B", "B", "B", "Pd", "Pd", "Pd", "Pd", "Pd", "Pd", "B", "B", "B", "Pd", "Pd", "Pd", "Pd", "Pd", "Pd", "B", "B", "B", "Pd", "Pd", "Pd", "Pd", "Pd", "Pd"], "cartesian_positions_angstrom": [[-1.818, 6.233, -12.554], [-0.074, 3.624, -12.565], [-6.12, 3.665, -12.32], [-4.217, 3.144, -11.854], [-5.665, 5.736, -11.744], [0.0, 5.509, -11.728], [-1.63, 2.913, -11.248], [-2.856, 5.659, -10.857], [0.221, 0.861, -10.665], [-5.075, 6.409, -9.755], [-2.495, 1.415, -9.764], [-2.54, 3.799, -9.688], [-3.83, 6.263, -8.896], [-3.721, 1.279, -8.886], [1.28, 3.774, -8.879], [-6.241, 3.755, -8.856], [-1.289, 1.246, -8.871], [-3.76, 3.78, -8.826], [-1.313, 3.81, -8.817], [-6.296, 5.008, -8.062], [-6.281, 2.544, -8.047], [-3.779, 2.517, -8.021], [-1.248, 5.057, -8.012], [-3.793, 5.029, -8.007], [1.252, 5.017, -8.019], [-1.259, 2.538, -8.011], [0.002, 2.523, -7.145], [-5.032, 2.505, -7.134], [-7.554, 2.52, -7.135], [-5.042, 5.025, -7.123], [-2.519, 5.064, -7.118], [0.004, 5.028, -7.119], [-2.518, 2.517, -7.109], [-5.036, 3.77, -6.242], [0.0, 1.262, -6.249], [-5.038, 6.296, -6.241], [-2.518, 6.3, -6.23], [-2.519, 1.258, -6.226], [0.0, 3.772, -6.239], [-2.512, 3.783, -6.235], [-6.297, 3.769, -5.348], [-1.258, 3.779, -5.342], [1.257, 3.775, -5.346], [-1.255, 1.257, -5.345], [-3.773, 3.772, -5.344], [-3.778, 1.258, -5.335], [-3.778, 6.297, -5.345], [-6.294, 5.032, -4.458], [-1.258, 5.034, -4.448], [1.26, 5.034, -4.453], [-3.778, 5.035, -4.457], [-6.296, 2.514, -4.451], [-1.259, 2.518, -4.454], [-3.775, 2.516, -4.448], [0.0, 0.0, -3.561], [0.0, 2.518, -3.561], [-5.036, 2.518, -3.561], [-5.036, 5.036, -3.561], [0.0, 5.036, -3.561], [-2.518, 2.518, -3.561], [-2.518, 5.036, -3.561], [0.0, 1.259, -2.67], [0.0, 3.777, -2.67], [-5.036, 3.777, -2.67], [-5.036, 6.294, -2.67], [-2.518, 1.259, -2.67], [-2.518, 3.777, -2.67], [-2.518, 6.294, -2.67], [-3.777, 6.294, -1.78], [-6.294, 3.777, -1.78], [-3.777, 1.259, -1.78], [-3.777, 3.777, -1.78], [1.259, 3.777, -1.78], [-1.259, 1.259, -1.78], [-1.259, 3.777, -1.78], [-6.294, 2.518, -0.89], [1.259, 2.518, -0.89], [-3.777, 2.518, -0.89], [-3.777, 5.036, -0.89], [1.259, 5.036, -0.89], [-1.259, 2.518, -0.89], [-1.259, 5.036, -0.89], [-2.518, 5.036, 0.0], [-5.036, 2.518, 0.0], [0.0, 5.036, 0.0], [-2.518, 2.518, 0.0], [-5.036, 5.036, 0.0], [0.0, 0.0, 0.0], [0.0, 2.518, 0.0], [-2.518, 6.294, 0.89], [-5.036, 3.777, 0.89], [-2.518, 1.259, 0.89], [-2.518, 3.777, 0.89], [-5.036, 6.294, 0.89], [0.0, 1.259, 0.89], [0.0, 3.777, 0.89], [-1.259, 3.777, 1.78], [-3.777, 1.259, 1.78], [1.259, 3.777, 1.78], [-1.259, 1.259, 1.78], [-3.777, 3.777, 1.78], [-3.777, 6.294, 1.78], [-6.294, 3.777, 1.78], [-1.259, 5.036, 2.67], [-3.777, 2.518, 2.67], [1.259, 5.036, 2.67], [-1.259, 2.518, 2.67], [-3.777, 5.036, 2.67], [-6.294, 2.518, 2.67], [1.259, 2.518, 2.67], [0.0, 2.518, 3.561], [0.0, 5.036, 3.561], [-5.036, 5.036, 3.561], [0.0, 0.0, 3.561], [-2.518, 2.518, 3.561], [-2.518, 5.036, 3.561], [-5.036, 2.518, 3.561], [-5.036, 6.296, 4.448], [0.007, 3.777, 4.449], [-2.516, 1.259, 4.453], [-2.51, 3.774, 4.45], [-2.52, 6.296, 4.447], [-5.035, 3.774, 4.45], [0.002, 1.258, 4.453], [-3.778, 6.298, 5.341], [1.261, 3.776, 5.347], [-1.26, 6.29, 5.34], [-3.774, 3.77, 5.338], [-1.248, 3.774, 5.344], [-6.295, 3.78, 5.347], [-1.255, 1.258, 5.352], [-3.773, 5.034, 6.209], [1.251, 2.515, 6.237], [-1.258, 2.524, 6.24], [-1.244, 5.038, 6.23], [-3.775, 2.499, 6.239], [1.265, 5.027, 6.241], [-6.295, 2.534, 6.244], [-2.487, 5.027, 7.101], [-5.058, 5.045, 7.105], [-2.518, 2.526, 7.129], [-5.033, 7.534, 7.144], [-0.0, 2.555, 7.155], [-5.036, 2.518, 7.141], [0.007, 5.007, 7.145], [-0.002, 3.779, 7.943], [-2.539, 3.786, 7.939], [-2.564, 6.279, 7.964], [-5.01, 6.276, 7.959], [-4.985, 3.791, 7.973], [-2.497, 1.268, 7.984], [-0.051, 1.249, 8.015], [-3.792, 5.934, 8.776], [-3.741, 4.127, 8.754], [-1.29, 1.275, 8.839], [-6.169, 3.867, 9.965], [-0.18, 3.896, 10.025], [-1.765, 6.464, 10.025], [-1.268, 1.35, 10.865], [-3.072, 3.88, 10.837], [-4.589, 6.335, 10.901], [0.998, 4.39, 11.559], [-5.004, 4.364, 11.536], [-3.207, 1.908, 11.642], [0.78, 2.511, 12.479], [-0.899, 5.002, 12.453], [-5.082, 2.496, 12.493], [-2.21, 2.491, 13.453], [-3.868, 5.012, 13.404], [2.001, 5.0, 13.418], [-0.32, 1.891, 14.205], [-1.997, 4.426, 14.193], [-3.672, 6.916, 14.215], [-0.134, 3.809, 15.013], [-1.802, 6.307, 15.02], [-6.016, 3.804, 15.002], [-1.39, 1.301, 15.975], [-3.068, 3.803, 15.977], [-4.754, 6.303, 15.975], [-3.246, 1.893, 16.813], [-4.932, 4.387, 16.768], [0.926, 4.432, 16.774], [0.799, 2.52, 17.589], [-0.918, 5.031, 17.608], [-5.157, 2.452, 17.533], [-2.154, 2.524, 18.544], [-3.805, 4.944, 18.536], [2.086, 5.081, 18.439]]}}, {"contact_face": "(100)", "contact_strains_percent": [6.7, -1.9], "area_angstrom2": 50.7, "formula": "C144B21N16Pd36", "electron_barrier_eV": 3.46, "hole_barrier_eV": 1.84, "interface_energy_J_per_m2": 3.32, "k_mesh": [6, 4, 1], "largest_force_eV_per_angstrom": 0.275, "relaxation_settled": true, "thickest_mixed_layer_angstrom": 0.0, "contact_atoms": 57, "contact_atoms_over_3.6_angstrom_from_the_semiconductors": 39, "structure_from_the_learned_potential": {"lattice_angstrom": [[5.035, 0.0, 0.0], [0.0, 10.071, 0.0], [2.39, -3.364, 32.735]], "species": ["B", "B", "B", "Pd", "Pd", "Pd", "Pd", "Pd", "Pd", "B", "B", "B", "N", "N", "N", "N", "N", "N", "N", "N", "C", "C", "C", "C", "C", "C", "C", "C", "C", "C", "C", "C", "C", "C", "C", "C", "C", "C", "C", "C", "C", "C", "C", "C", "C", "C", "C", "C", "C", "C", "C", "C", "C", "C", "C", "C", "C", "C", "C", "C", "C", "C", "C", "C", "C", "C", "C", "C", "C", "C", "C", "C", "C", "C", "C", "C", "C", "C", "C", "C", "C", "C", "C", "C", "C", "C", "C", "C", "C", "C", "C", "C", "C", "C", "C", "C", "C", "C", "C", "C", "C", "C", "C", "C", "C", "C", "C", "C", "C", "C", "C", "C", "C", "C", "C", "C", "C", "C", "C", "C", "C", "C", "C", "C", "C", "C", "C", "C", "C", "C", "C", "C", "C", "C", "C", "C", "C", "C", "C", "C", "C", "C", "C", "C", "C", "C", "C", "C", "C", "C", "C", "C", "C", "C", "C", "C", "C", "C", "C", "C", "C", "C", "C", "C", "N", "N", "N", "N", "N", "N", "N", "N", "B", "B", "B", "Pd", "Pd", "Pd", "Pd", "Pd", "Pd", "B", "B", "B", "Pd", "Pd", "Pd", "Pd", "Pd", "Pd", "B", "B", "B", "Pd", "Pd", "Pd", "Pd", "Pd", "Pd", "B", "B", "B", "Pd", "Pd", "Pd", "Pd", "Pd", "Pd", "B", "B", "B", "Pd", "Pd", "Pd", "Pd", "Pd", "Pd"], "cartesian_positions_angstrom": [[3.222, 7.915, -12.212], [3.204, 4.507, -12.118], [3.262, 1.172, -11.975], [0.063, 7.743, -11.344], [0.082, 4.868, -11.345], [2.342, 9.465, -11.105], [2.278, 2.94, -11.112], [2.538, 6.254, -11.101], [4.828, 0.928, -10.577], [0.006, 6.292, -9.718], [5.015, 8.882, -9.654], [5.033, 3.872, -9.625], [1.233, 6.305, -8.872], [3.822, 6.306, -8.865], [3.809, 3.739, -8.867], [1.228, 3.74, -8.865], [1.221, 8.852, -8.858], [1.256, 1.242, -8.839], [3.803, 8.844, -8.838], [3.736, 1.236, -8.808], [1.259, 7.567, -8.018], [3.781, 5.043, -8.02], [1.25, 2.476, -8.024], [3.781, 2.482, -8.02], [1.267, 5.044, -8.019], [3.778, 7.567, -8.011], [1.256, 0.026, -8.008], [3.768, 0.017, -7.989], [2.514, 7.555, -7.134], [2.522, 5.028, -7.139], [2.514, 2.518, -7.125], [0.006, 5.027, -7.116], [5.036, 7.56, -7.107], [2.512, 0.006, -7.103], [-0.0, 2.508, -7.099], [0.0, 0.016, -7.084], [2.518, 6.29, -6.244], [2.517, 3.775, -6.235], [2.518, 8.812, -6.232], [2.516, 1.266, -6.227], [5.038, 6.29, -6.233], [-0.001, 8.818, -6.226], [0.003, 3.772, -6.223], [5.034, 1.264, -6.212], [3.774, 3.778, -5.34], [3.776, 6.297, -5.346], [1.26, 8.81, -5.34], [3.774, 8.811, -5.338], [1.259, 1.257, -5.332], [3.778, 1.26, -5.332], [1.262, 6.299, -5.342], [1.261, 3.778, -5.336], [3.774, 5.04, -4.45], [3.775, 7.555, -4.449], [1.26, 5.039, -4.452], [1.26, 7.556, -4.448], [3.773, -0.001, -4.446], [3.776, 2.515, -4.445], [1.26, 2.516, -4.45], [1.263, -0.002, -4.448], [2.518, 7.553, -3.561], [2.518, 0.0, -3.561], [2.518, 2.518, -3.561], [2.518, 5.036, -3.561], [0.0, 7.553, -3.561], [0.0, 0.0, -3.561], [0.0, 2.518, -3.561], [5.036, 5.036, -3.561], [2.518, 8.812, -2.67], [2.518, 1.259, -2.67], [2.518, 3.777, -2.67], [2.518, 6.294, -2.67], [0.0, 8.812, -2.67], [0.0, 1.259, -2.67], [5.036, 3.777, -2.67], [5.036, 6.294, -2.67], [3.777, 6.294, -1.78], [3.777, 8.812, -1.78], [3.777, 1.259, -1.78], [3.777, 3.777, -1.78], [1.259, 6.294, -1.78], [1.259, 8.812, -1.78], [1.259, 1.259, -1.78], [1.259, 3.777, -1.78], [3.777, 7.553, -0.89], [3.777, 10.071, -0.89], [3.777, 2.518, -0.89], [3.777, 5.036, -0.89], [1.259, 7.553, -0.89], [1.259, 10.071, -0.89], [1.259, 2.518, -0.89], [1.259, 5.036, -0.89], [0.0, 5.036, 0.0], [0.0, 7.553, 0.0], [0.0, 0.0, 0.0], [0.0, 2.518, 0.0], [2.518, 5.036, 0.0], [2.518, 7.553, 0.0], [2.518, 0.0, 0.0], [2.518, 2.518, 0.0], [0.0, 6.294, 0.89], [0.0, 8.812, 0.89], [0.0, 1.259, 0.89], [5.036, 3.777, 0.89], [2.518, 6.294, 0.89], [2.518, 8.812, 0.89], [2.518, 1.259, 0.89], [2.518, 3.777, 0.89], [1.259, 3.777, 1.78], [1.259, 6.294, 1.78], [1.259, 8.812, 1.78], [1.259, 1.259, 1.78], [3.777, 3.777, 1.78], [3.777, 6.294, 1.78], [3.777, 8.812, 1.78], [3.777, 1.259, 1.78], [1.259, 5.036, 2.67], [1.259, 7.553, 2.67], [1.259, 0.0, 2.67], [1.259, 2.518, 2.67], [3.777, 5.036, 2.67], [3.777, 7.553, 2.67], [3.777, 0.0, 2.67], [3.777, 2.518, 2.67], [2.518, 2.518, 3.561], [2.518, 5.036, 3.561], [2.518, 7.553, 3.561], [2.518, 0.0, 3.561], [5.036, 2.518, 3.561], [5.036, 5.036, 3.561], [5.036, 7.553, 3.561], [0.0, 0.0, 3.561], [2.517, 1.261, 4.443], [0.004, 1.26, 4.443], [2.517, 8.813, 4.449], [0.001, 8.81, 4.449], [-0.002, 3.777, 4.452], [0.0, 6.295, 4.456], [2.512, 3.776, 4.452], [2.519, 6.292, 4.456], [3.778, 1.259, 5.324], [3.776, 8.816, 5.334], [3.771, 3.773, 5.336], [1.262, 1.261, 5.335], [1.26, 8.811, 5.339], [3.776, 6.295, 5.344], [1.256, 3.776, 5.351], [1.26, 6.291, 5.357], [3.776, 0.012, 6.199], [1.261, 10.072, 6.213], [3.776, 2.507, 6.213], [3.774, 5.03, 6.228], [3.773, 7.559, 6.22], [1.259, 2.513, 6.232], [1.256, 5.03, 6.256], [1.26, 7.56, 6.246], [0.006, 0.013, 7.098], [2.518, 0.029, 7.116], [0.002, 5.04, 7.133], [5.029, 2.48, 7.13], [2.513, 5.039, 7.133], [5.034, 7.561, 7.121], [2.517, 7.564, 7.132], [2.525, 2.477, 7.129], [0.036, 1.232, 7.917], [5.019, 8.839, 7.953], [2.514, 1.246, 7.95], [5.013, 3.735, 7.985], [2.55, 3.731, 7.982], [2.556, 8.852, 7.972], [2.549, 6.303, 7.987], [5.002, 6.304, 7.983], [3.783, 3.868, 8.736], [3.801, 8.881, 8.765], [3.778, 6.288, 8.831], [3.981, 0.928, 9.682], [1.243, 6.254, 10.206], [1.502, 2.937, 10.224], [1.449, 9.468, 10.214], [3.695, 4.862, 10.461], [3.714, 7.738, 10.453], [0.517, 1.172, 11.081], [0.575, 4.507, 11.221], [0.564, 7.919, 11.305], [4.746, 2.804, 12.268], [4.904, 6.228, 12.594], [4.789, 9.652, 12.345], [2.329, 1.155, 12.314], [2.141, 4.522, 12.648], [2.173, 7.887, 12.665], [3.065, 2.816, 13.538], [3.136, 6.21, 13.643], [3.072, 9.591, 13.561], [3.822, 1.168, 14.68], [3.904, 4.48, 14.7], [3.913, 7.944, 14.743], [1.35, 2.796, 14.782], [1.455, 6.22, 14.918], [1.335, 9.591, 14.795], [0.519, 1.148, 15.922], [0.566, 4.522, 15.907], [0.616, 7.897, 15.936], [4.723, 2.832, 16.925], [4.806, 6.236, 17.041], [4.843, 9.526, 17.074], [2.264, 1.098, 17.117], [2.264, 4.555, 17.113], [2.348, 7.901, 17.171], [3.034, 2.828, 18.193], [3.091, 6.23, 18.278], [3.108, 9.532, 18.313], [4.016, 1.166, 19.198], [3.999, 4.52, 19.182], [3.843, 7.867, 19.534], [1.269, 2.851, 19.248], [1.38, 6.288, 19.489], [1.424, 9.515, 19.581]]}, "structure_relaxed_in_r2scan": {"lattice_angstrom": [[5.035, 0.0, 0.0], [0.0, 10.071, 0.0], [2.277, -3.356, 32.734]], "species": ["B", "B", "B", "Pd", "Pd", "Pd", "Pd", "Pd", "Pd", "B", "B", "B", "N", "N", "N", "N", "N", "N", "N", "N", "C", "C", "C", "C", "C", "C", "C", "C", "C", "C", "C", "C", "C", "C", "C", "C", "C", "C", "C", "C", "C", "C", "C", "C", "C", "C", "C", "C", "C", "C", "C", "C", "C", "C", "C", "C", "C", "C", "C", "C", "C", "C", "C", "C", "C", "C", "C", "C", "C", "C", "C", "C", "C", "C", "C", "C", "C", "C", "C", "C", "C", "C", "C", "C", "C", "C", "C", "C", "C", "C", "C", "C", "C", "C", "C", "C", "C", "C", "C", "C", "C", "C", "C", "C", "C", "C", "C", "C", "C", "C", "C", "C", "C", "C", "C", "C", "C", "C", "C", "C", "C", "C", "C", "C", "C", "C", "C", "C", "C", "C", "C", "C", "C", "C", "C", "C", "C", "C", "C", "C", "C", "C", "C", "C", "C", "C", "C", "C", "C", "C", "C", "C", "C", "C", "C", "C", "C", "C", "C", "C", "C", "C", "C", "C", "N", "N", "N", "N", "N", "N", "N", "N", "B", "B", "B", "Pd", "Pd", "Pd", "Pd", "Pd", "Pd", "B", "B", "B", "Pd", "Pd", "Pd", "Pd", "Pd", "Pd", "B", "B", "B", "Pd", "Pd", "Pd", "Pd", "Pd", "Pd", "B", "B", "B", "Pd", "Pd", "Pd", "Pd", "Pd", "Pd", "B", "B", "B", "Pd", "Pd", "Pd", "Pd", "Pd", "Pd"], "cartesian_positions_angstrom": [[3.263, 7.928, -12.13], [3.261, 4.496, -12.052], [3.315, 1.162, -12.011], [0.117, 7.752, -11.349], [0.138, 4.818, -11.372], [2.355, 9.526, -11.094], [2.3, 2.869, -11.119], [2.532, 6.259, -11.094], [4.876, 1.025, -10.605], [-0.01, 6.27, -9.753], [5.008, 8.882, -9.682], [5.021, 3.87, -9.632], [1.222, 6.298, -8.886], [3.807, 6.298, -8.869], [3.796, 3.729, -8.854], [1.22, 3.73, -8.859], [1.215, 8.863, -8.868], [1.284, 1.256, -8.841], [3.792, 8.854, -8.848], [3.735, 1.244, -8.814], [1.258, 7.566, -8.04], [3.776, 5.035, -8.025], [1.253, 2.481, -8.014], [3.782, 2.485, -8.013], [1.264, 5.034, -8.031], [3.774, 7.566, -8.023], [1.261, 0.034, -8.013], [3.774, 0.02, -7.997], [2.514, 7.56, -7.15], [2.519, 5.035, -7.154], [2.518, 2.514, -7.12], [0.002, 5.036, -7.122], [5.038, 7.556, -7.123], [2.515, 0.0, -7.11], [0.0, 2.508, -7.1], [0.003, 0.01, -7.093], [2.516, 6.296, -6.251], [2.516, 3.778, -6.246], [2.518, 8.811, -6.236], [2.513, 1.258, -6.228], [5.037, 6.296, -6.23], [-0.002, 8.812, -6.225], [0.003, 3.778, -6.23], [5.038, 1.261, -6.216], [3.775, 3.774, -5.346], [3.774, 6.292, -5.347], [1.26, 8.813, -5.342], [3.776, 8.815, -5.335], [1.259, 1.26, -5.331], [3.774, 1.264, -5.336], [1.261, 6.296, -5.346], [1.261, 3.776, -5.343], [3.775, 5.03, -4.455], [3.776, 7.553, -4.454], [1.261, 5.034, -4.454], [1.259, 7.556, -4.453], [3.774, 0.008, -4.448], [3.774, 2.519, -4.448], [1.26, 2.519, -4.449], [1.261, 0.0, -4.448], [2.518, 7.553, -3.561], [2.518, 0.0, -3.561], [2.518, 2.518, -3.561], [2.518, 5.036, -3.561], [0.0, 7.553, -3.561], [0.0, 0.0, -3.561], [0.0, 2.518, -3.561], [5.036, 5.036, -3.561], [2.518, 8.812, -2.67], [2.518, 1.259, -2.67], [2.518, 3.777, -2.67], [2.518, 6.294, -2.67], [0.0, 8.812, -2.67], [0.0, 1.259, -2.67], [5.036, 3.777, -2.67], [5.036, 6.294, -2.67], [3.777, 6.294, -1.78], [3.777, 8.812, -1.78], [3.777, 1.259, -1.78], [3.777, 3.777, -1.78], [1.259, 6.294, -1.78], [1.259, 8.812, -1.78], [1.259, 1.259, -1.78], [1.259, 3.777, -1.78], [3.777, 7.553, -0.89], [3.777, 10.071, -0.89], [3.777, 2.518, -0.89], [3.777, 5.036, -0.89], [1.259, 7.553, -0.89], [1.259, 10.071, -0.89], [1.259, 2.518, -0.89], [1.259, 5.036, -0.89], [0.0, 5.036, 0.0], [0.0, 7.553, 0.0], [0.0, 0.0, 0.0], [0.0, 2.518, 0.0], [2.518, 5.036, 0.0], [2.518, 7.553, 0.0], [2.518, 0.0, 0.0], [2.518, 2.518, 0.0], [0.0, 6.294, 0.89], [0.0, 8.812, 0.89], [0.0, 1.259, 0.89], [5.036, 3.777, 0.89], [2.518, 6.294, 0.89], [2.518, 8.812, 0.89], [2.518, 1.259, 0.89], [2.518, 3.777, 0.89], [1.259, 3.777, 1.78], [1.259, 6.294, 1.78], [1.259, 8.812, 1.78], [1.259, 1.259, 1.78], [3.777, 3.777, 1.78], [3.777, 6.294, 1.78], [3.777, 8.812, 1.78], [3.777, 1.259, 1.78], [1.259, 5.036, 2.67], [1.259, 7.553, 2.67], [1.259, 0.0, 2.67], [1.259, 2.518, 2.67], [3.777, 5.036, 2.67], [3.777, 7.553, 2.67], [3.777, 0.0, 2.67], [3.777, 2.518, 2.67], [2.518, 2.518, 3.561], [2.518, 5.036, 3.561], [2.518, 7.553, 3.561], [2.518, 0.0, 3.561], [5.036, 2.518, 3.561], [5.036, 5.036, 3.561], [5.036, 7.553, 3.561], [0.0, 0.0, 3.561], [2.518, 1.259, 4.441], [-0.002, 1.259, 4.442], [2.518, 8.809, 4.45], [-0.002, 8.811, 4.451], [-0.006, 3.777, 4.454], [-0.001, 6.295, 4.459], [2.519, 3.777, 4.452], [2.518, 6.295, 4.457], [3.776, 1.258, 5.326], [3.774, 8.813, 5.34], [3.773, 3.773, 5.344], [1.261, 1.258, 5.333], [1.261, 8.812, 5.346], [3.774, 6.298, 5.348], [1.258, 3.777, 5.347], [1.261, 6.294, 5.36], [3.773, 0.012, 6.208], [1.262, 10.073, 6.219], [3.775, 2.5, 6.212], [3.774, 5.033, 6.232], [3.773, 7.56, 6.237], [1.26, 2.513, 6.224], [1.256, 5.031, 6.258], [1.256, 7.559, 6.256], [0.005, 0.021, 7.109], [2.515, 0.031, 7.126], [0.002, 5.035, 7.133], [5.033, 2.488, 7.119], [2.509, 5.037, 7.138], [5.038, 7.56, 7.136], [2.512, 7.562, 7.146], [2.52, 2.484, 7.125], [0.038, 1.248, 7.923], [5.015, 8.853, 7.955], [2.496, 1.258, 7.948], [5.012, 3.73, 7.968], [2.553, 3.735, 7.972], [2.561, 8.859, 7.977], [2.552, 6.294, 7.998], [5.002, 6.292, 7.984], [3.788, 3.865, 8.747], [3.802, 8.868, 8.792], [3.785, 6.276, 8.868], [3.938, 1.04, 9.718], [1.244, 6.245, 10.201], [1.455, 2.873, 10.215], [1.438, 9.536, 10.207], [3.638, 4.802, 10.489], [3.656, 7.74, 10.46], [0.462, 1.167, 11.123], [0.52, 4.496, 11.173], [0.513, 7.93, 11.224], [4.744, 2.802, 12.333], [4.853, 6.224, 12.56], [4.756, 9.631, 12.358], [2.273, 1.172, 12.362], [2.072, 4.512, 12.633], [2.097, 7.887, 12.633], [3.029, 2.812, 13.548], [3.063, 6.207, 13.603], [3.025, 9.59, 13.547], [3.791, 1.157, 14.692], [3.857, 4.495, 14.678], [3.884, 7.926, 14.68], [1.345, 2.802, 14.837], [1.421, 6.207, 14.92], [1.327, 9.59, 14.824], [0.474, 1.147, 15.928], [0.511, 4.519, 15.914], [0.553, 7.896, 15.923], [4.637, 2.839, 16.919], [4.714, 6.234, 17.001], [4.74, 9.527, 17.032], [2.177, 1.118, 17.18], [2.204, 4.547, 17.142], [2.27, 7.904, 17.154], [2.996, 2.828, 18.238], [3.023, 6.237, 18.278], [3.041, 9.533, 18.311], [3.987, 1.161, 19.218], [3.951, 4.53, 19.208], [3.791, 7.869, 19.477], [1.205, 2.873, 19.278], [1.286, 6.274, 19.458], [1.338, 9.515, 19.546]]}}], "notes_on_the_results": {"notes": ["the search could add or remove atoms at the chemical potentials given, as if from a reservoir, and the interface energy includes what that gained; had the two crystals been their only source, with pure elements left over, the same cells would give 3.47 J/m², or less if those elements reacted in turn"]}, "run_times": ["structure search with the learned potential PET-MAD, 6 runs (119 to 257 atoms): 1,261 to 2,482 s each on 16 vCPUs (AMD EPYC).", "r²SCAN relaxation in our DFT code, 4 runs (188 to 256 atoms): 291 to 688 s each on 16 vCPUs (AMD EPYC, Intel Xeon).", "r²SCAN single point in our DFT code, 4 runs (188 to 256 atoms): 650 to 1,079 s each on 16 vCPUs (AMD EPYC, Intel Xeon)."]}